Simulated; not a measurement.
{"formula": "Ti3C2", "space_group": "Fddd", "property": "electric field gradients and quadrupole couplings", "method": {"name": "r²SCAN", "program": "dft", "known_error": "In our tests on 74 crystals, 83 quadrupole couplings of various elements lay typically 10% from the measured ones, and within 25% four times in five, though small ones can be far off."}, "notes": ["The gradients are for atoms at rest. Vzz is the tensor's principal value of largest size. A coupling is the size of eQVzz/h, for the isotope's tabulated quadrupole moment Q (Stone, IAEA, INDC(NDS)-0833, 2021). A site's number counts its element's sites in the structure's order."], "caution": "Some of these results are doubtful; see the notes after them.", "values": {"sites": {"Ti1": {"Vzz_1e21_V_per_m2": -4.24, "asymmetry": 0.09, "Vzz_axis": "along b (towards a neighbouring C)", "isotope": "49Ti", "quadrupole_coupling_size_MHz": 25.3, "highest_NQR_line_MHz": 5.43}, "Ti2": {"Vzz_1e21_V_per_m2": -4.26, "asymmetry": 0.28, "Vzz_axis": "towards a neighbouring C", "isotope": "49Ti", "quadrupole_coupling_size_MHz": 25.5, "highest_NQR_line_MHz": 5.41}, "C1": {"Vzz_1e21_V_per_m2": -0.51, "asymmetry": 0.84}, "C2": {"Vzz_1e21_V_per_m2": 0.58, "asymmetry": 0.59}}}, "structure": {"origin_choice": 2, "cell": {"a": 6.094, "b": 8.679, "c": 18.344}, "sites": [["Ti", "16e", 0.3635, 0.125, 0.125], ["Ti", "32h", 0.1172, 0.3651, 0.2049], ["C", "16g", 0.125, 0.125, 0.0415], ["C", "16g", 0.125, 0.125, 0.376]], "relaxed_in": "r²SCAN", "starting_structure": "a calculated one from the Alexandria database"}, "ground_state": {"method": "r²SCAN", "program": "dft", "energy_above_hull_meV_per_atom": 0, "magnetic_order": "none"}, "notes_on_the_results": {"notes": ["At C1 and C2, a coarser mesh of k-points may change the gradient by up to a quarter, or by 0.04 × 10²¹ V/m² where it is small.", "Where the asymmetry is near 1, Vzz's sign and axis say little."]}, "run_times": {"this_property": ["r²SCAN single point with electric field gradients, 2 runs (20 atoms): 10 s (384 k-points) and 16 s (768 k-points) on 16 vCPUs (AMD EPYC)."]}}